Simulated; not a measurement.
{"formula": "TiRhPt4", "space_group": "C2/m", "property": "optical response and colour of a metal", "method": {"name": "r²SCAN", "program": "dft", "known_error": "In our tests on 21 metals, its reflectance near 633 nm missed the measured one by 4 percentage points in the median, but by 19 to 28 in copper, TiN and AuAl₂, and in an earlier test by 38 in VN."}, "notes": ["The spectrum is that of independent particles, without local fields or spin–orbit coupling. The free electrons' damping isn't calculated, but taken as 0.1 eV. The transitions between bands are smeared by 0.1 eV, and their lifetimes, which would smooth peaks and dips, are left out.", "A reflectance is a flat surface's at normal incidence, and the colour is that of its mirror reflection in daylight. They and ε are means over polarisations. The film is free-standing and has that mean ε, and the sunlight is AM1.5G. The sphere is far smaller than the wavelength, and a value for a range is a mean over photon energy.", "The lowest plasmon is taken as the first energy at which ε₁ rises through zero with an ε₂ under 2, or under 5 if that zero is sharp."], "structure": {"cell": {"a": 4.783, "b": 8.348, "c": 4.755, "beta": 109.61}, "sites": [["Ti", "2a", 0, 0, 0], ["Rh", "2d", 0, 0.5, 0.5], ["Pt", "4g", 0, 0.3363, 0], ["Pt", "4h", 0, 0.1643, 0.5]], "relaxed_in": "r²SCAN", "starting_structure": "a calculated one from the Alexandria database"}, "values": {"unscreened_plasma_energy_of_free_electrons_eV": 4.74, "least_unscreened_plasma_energy_over_polarisations_eV": 4.37, "polarisation_of_plasmon_and_onset": "in the direction in which the crystal conducts best", "lowest_plasmon_eV": null, "interband_onset_eV": null, "reflectance_percent": {"450 nm": 67, "550 nm": 65, "633 nm": 65, "650 nm": 65}, "permittivity_at_633_nm": {"ε1": -6.1, "ε2": 35}, "interband_ε2": {"0.5 eV": 128, "0.75 eV": 94, "1 eV": 62, "1.25 eV": 45, "1.5 eV": 38, "2 eV": 34, "3 eV": 20, "5 eV": 6.3}, "plasmonic_quality_−ε1/ε2_at_633_nm": 0.17, "colour_CIELAB": {"L*": 85, "a*": 0, "b*": -2, "C*": 2}, "sunlight_absorbed_by_an_opaque_piece_percent": 30, "daylight_through_a_10_nm_film_percent": 12, "width_of_hyperbolic_range_eV": 0.0, "absorption_of_a_small_sphere_in_water_um2_per_um3": {"400 to 700 nm": 8.7, "700 to 1350 nm": 3.2}, "mean_interband_ε2_from_800_to_2500_nm": 69}, "ground_state": {"method": "r²SCAN", "program": "dft", "energy_above_hull_meV_per_atom": 44, "magnetic_order": "none"}, "notes_on_the_results": {"notes": ["The free electrons' plasma energy is 4.74 eV (5.0 at 8° from a, 4.8 along b and 4.4 nearly perpendicular to the ab plane). The plasmon is given for light polarised in the direction in which the crystal conducts best. That polarisation's ε₁ first rises through zero at 8.27 eV, but with an ε₂ of 3.1 that is too damped to count as a plasmon. With such a loss a zero counts only if its width is under a fifth of its energy, and this one's width is 3.60 eV. That polarisation has no plasmon up to 24 eV.", "For light polarised in the direction in which the crystal conducts best, the ε₂ of the transitions between bands is already over 1 at 0.3 eV, the lowest energy that is looked at, so no onset is given.", "At 633 nm, depending on the polarisation, the reflectance runs from 63 to 68%, a contrast of 5 points.", "The absorption of a small sphere of it in water has no strong, clear peak between 0.5 and 5 eV, but rises to 79 μm² per μm³ by 5 eV. The sphere's plasmon needs ε₁ near −3.5 and a small ε₂."]}, "run_times": {"this_property": ["r²SCAN single point with independent-particle optics (6 atoms, 9×9×9 k-mesh, 110 bands, k·p interpolation between the k-points): 2.8 min on 4 vCPUs (AMD EPYC)."]}}